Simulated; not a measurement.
{"formula": "WSeS", "space_group": "P-6m2", "property": "a calculation that gave no result", "of": {"calculation": "the study of a defect in HSE06", "settings": {"put": "Re", "on": "W"}}, "method": {"name": "the study of a defect in HSE06, for the crystal as relaxed in r²SCAN+rVV10", "program": "VASP 6.6.1"}, "notes": ["The remaining notes are on the crystal's structure and ground state.", "With spin–orbit coupling a gap in r²SCAN+rVV10 is usually too narrow, so it needn't be nearer the real one than the gap without."], "caution": "The crystal's structure or ground state is in some doubt; see the notes after the results.", "structure": {"cell": {"a": 3.232, "c": 12.826}, "sites": [["W", "1a", 0, 0, 0], ["W", "1d", "1/3", "2/3", 0.5], ["Se", "2g", 0, 0, 0.3682], ["S", "2h", "1/3", "2/3", 0.1203]], "relaxed_in": "r²SCAN+rVV10", "starting_structure": "a calculated one from the Alexandria database"}, "ground_state": {"method": "r²SCAN+rVV10", "program": "our DFT code", "energy_above_hull_meV_per_atom": 13, "magnetic_order": "none"}, "notes_on_the_results": {"notes": ["Not enough of the hybrid's runs finished soundly to give an energy.", "The remaining notes are on the crystal's structure and ground state.", "The crystal's relaxation began in space group P3m1 with 6 atoms in the primitive cell, and ended within 0.03 Å of the higher symmetry of space group P-6m2.", "At its size, the gap in r²SCAN+rVV10 is typically 20 to 40% too narrow, by our tests, and can be under half the real one."]}, "run_times": {"this_calculation": ["Our DFT code, r²SCAN single point, 2 runs (6 atoms): 5 s (98 k-points) and 6 s (432 k-points) on 4 vCPUs (AMD EPYC).", "Our DFT code, r²SCAN single point with band energies, 3 runs (6 atoms): from 6 s (243 k-points, bands at 4 k-points) to 14 s (300 k-points, bands at 124 k-points) on 4 vCPUs (AMD EPYC), summing to 28 s.", "Our DFT code, HSE06 single point with band energies (6 atoms, 243 k-points, bands at 1 k-point): 45 s on 16 vCPUs (AMD EPYC).", "Our DFT code, HSE06 single point (6 atoms, 243 k-points): 25 s on 16 vCPUs (AMD EPYC).", "Our DFT code, r²SCAN DFPT Γ-point phonons, permittivity and Born charges with their ground state (6 atoms, 300 k-points, further k-points of its own for the field's response): 20 s on 16 vCPUs (AMD EPYC).", "pydefect, finite-size charge corrections, 24 runs: 2 to 6 s each on 4 vCPUs, summing to 72 s."]}}